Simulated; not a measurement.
{"formula": "NaCu2VSe4", "space_group": "P-42m", "property": "band gap", "method": {"name": "HSE06, without phonons or spin–orbit coupling, but for the values that name the coupling", "program": "dft", "known_error": "In our tests on nine compounds of Cu with an early transition metal, HSE06 was usually too wide, by 0.3 eV on average, and in two such oxides of Ag it was within 0.25."}, "structure": {"cell": {"a": 5.522, "c": 7.01}, "sites": [["Na", "1a", 0, 0, 0], ["Cu", "2f", 0.5, 0, 0.5], ["V", "1c", 0, 0, 0.5], ["Se", "4n", 0.2426, 0.2426, 0.3061]], "relaxed_in": "r²SCAN+rVV10", "starting_structure": "a calculated one, made by putting other elements into a structure from the Materials Project or the Crystallography Open Database and relaxing it with the learned potential PET-OMat"}, "values": {"band_gap_eV": 1.63, "gap_type": "indirect", "valence_top_at": "M", "conduction_bottom_at": "X", "least_direct_gap_eV": 1.86, "least_direct_gap_at": "M", "band_gap_with_spin_orbit_eV": 1.63}, "ground_state": {"method": "r²SCAN+rVV10", "program": "dft", "energy_above_hull_meV_per_atom": 40, "band_gap_eV": 0.89, "magnetic_order": "none"}, "notes_on_the_results": {"notes": ["Spin–orbit coupling doesn't change the gap in r²SCAN on this structure, and so is taken not to change HSE06's."]}, "run_times": {"this_property": ["HSE06 single point (8 atoms, 64 k-points): 11 s on 16 vCPUs (AMD EPYC).", "r²SCAN single point, 2 runs (8 atoms): 13 s (48 k-points) and 15 s (192 k-points) on 4 vCPUs (Intel Xeon).", "r²SCAN single point with band energies, 2 runs (8 atoms, 96 k-points): 17 s (bands at 13 k-points) and 32 s (bands at 78 k-points) on 4 vCPUs (Intel Xeon).", "r²SCAN+SOC single point with band energies (8 atoms, 64 k-points, with a search for the band edges over many further k-points): 50 s on 16 vCPUs (Intel Xeon).", "Together these used 21 vCPU-minutes.", "Of these, the runs added for a study of the band edges with spin–orbit coupling (methods run: r²SCAN, r²SCAN+SOC) used 18 vCPU-minutes.", "A calculation may also rest on runs that weren't added for it."]}}